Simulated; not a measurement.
{"formula": "TlMoOI4", "space_group": "C2", "property": "orbital make-up of the electronic states", "method": {"name": "r²SCAN+U+rVV10 (U = 2.7 eV on Mo), with Löwdin's projections of the states", "program": "our DFT code", "known_error": "In our tests on eleven compounds of Cr to Ni, VASP's U, which acts on other orbitals than our DFT code's, gave the d states 1 to 9 points more of the valence edge, in one made the lowest empty state another band's, and moved the d states' centre up by up to 0.4 eV and the anion's p down by up to 0.6 in the five where those were compared, while another choice of orbitals often changes a share by 10 to 60% of itself."}, "notes": ["Our DFT code projects the states on free atoms' orbitals, made orthogonal by Löwdin's method, and our own script averages over energy, so counts and shares are approximate.", "A shell's centre is the mean energy of the middle 80% of its filled states, over all its element's atoms, and its marks are the means around their 10% and 90% points. Its count includes its share of the bonds, so a formally empty shell has one too.", "What a shell has below the lowest energy that is counted, as in the 2s bands of N, O and F, is left out, so its count can be short.", "Energies are from the valence-band top, and states are counted down to −12 eV, or −17 for Tl 6s. A shell may have gaps between its marks, so its centre is a mean and needn't be a level. Weight in a distant band can pull a mark far out, and the centre too.", "The U lowers the filled states of the shell that it acts on and raises the empty ones, so these figures depend on its size.", "The shares of the highest filled and the lowest empty state are means over any states that are degenerate with them. Those within 0.3 eV can differ, since a flatter band nearby can outweigh that state.", "The rest of the states lies in shells that aren't named, such as most elements' outer s, or in no orbital, as between the atoms. Most metals' empty p shells aren't projected on, so their neighbours' counts and shares take in part of that weight.", "These states are calculated without spin–orbit coupling, which would split I 5p and Tl 6p.", "The remaining notes are on the crystal's structure and ground state.", "r²SCAN+U+rVV10 can choose the wrong magnetic order, or give one to a crystal that really has none.", "A U can give moments to a compound with one d electron that really has none, as it does the metal SrVO₃, and VO₂, whose ions really pair."], "caution": "The crystal's structure or ground state is in some doubt; see the notes after the results.", "structure": {"cell": {"a": 14.354, "b": 3.998, "c": 8.214, "beta": 107.22}, "sites": [["Tl", "2a", 0, 0, 0], ["Mo", "2b", 0, 0.4124, 0.5], ["O", "2b", 0, 0.9816, 0.5], ["I", "4c", 0.1384, 0.5031, 0.3347], ["I", "4c", 0.1451, 0.4977, 0.8052]], "relaxed_in": "r²SCAN+U+rVV10 (U = 2.7 eV on Mo)", "starting_structure": "a calculated one from the Open Quantum Materials Database"}, "values": {"filled_shells": {"Tl 6s": {"electrons_per_atom": 2.0, "centre_eV": -4.16, "lower_mark_eV": -5.6, "upper_mark_eV": -0.7}, "Tl 6p": {"electrons_per_atom": 0.8, "centre_eV": -2.3, "lower_mark_eV": -4.4, "upper_mark_eV": -1.1}, "Mo 4d": {"electrons_per_atom": 4.2, "centre_eV": -4.04, "lower_mark_eV": -6.2, "upper_mark_eV": -1.5}, "O 2p": {"electrons_per_atom": 4.6, "centre_eV": -5.31, "lower_mark_eV": -6.9, "upper_mark_eV": -3.3}, "I 5p": {"electrons_per_atom": 5.2, "centre_eV": -1.96, "lower_mark_eV": -3.9, "upper_mark_eV": -0.6}}, "shares_within_0.3_eV_of_the_valence_band_top_percent": {"I 5p": 77, "Tl 6s": 15, "Mo 4d": 6, "Tl 6p": 1, "O 2p": 1, "the rest": 1}, "shares_within_0.3_eV_of_the_conduction_band_bottom_percent": {"Mo 4d": 49, "I 5p": 32, "O 2p": 16, "Tl 6p": 1, "the rest": 2}, "shares_of_the_highest_filled_state_percent": {"I 5p": 77, "Tl 6s": 22, "the rest": 1}, "shares_of_the_lowest_empty_state_percent": {"Mo 4d": 49, "I 5p": 34, "O 2p": 13, "Tl 6p": 1, "the rest": 2}}, "ground_state": {"method": "r²SCAN+U+rVV10", "program": "our DFT code", "energy_above_hull_meV_per_atom": 105, "magnetic_order": "antiferromagnetic"}, "notes_on_the_results": {"notes": ["The remaining notes are on the crystal's structure and ground state.", "The electrons with a U may settle in several states, and this is the lowest that a search found in this cell.", "The gap in r²SCAN+U+rVV10 may be too narrow, but a U on Mo or W can also open a gap in a crystal that is really a metal."]}, "run_times": {"this_property": ["Our DFT code, r²SCAN+U+rVV10 single point with density of states (14 atoms, 8×8×8 k-mesh, 15×15×15 k-mesh for the density of states, spin-polarised): 35 min on 16 vCPUs (Intel Xeon)."]}}